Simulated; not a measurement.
{"formula": "Mg3Se2S", "space_group": "Cc", "property": "point defect", "of": {"defect": "S vacancy"}, "method": {"name": "HSE06 supercell at one k-point, with the atoms held where r²SCAN+rVV10 left them after a search in PBEsol, and corrected for its size", "program": "VASP 6.6.1, with our DFT code for the band gap and the permittivities, and pydefect 0.10.1 for the correction", "known_error": "Seven anion vacancies' levels were 0.5 eV from measured ones on average."}, "notes": ["Charges from +2 to −2 were calculated, in a supercell of 48 atoms whose images lie 10.9 Å apart. There, at one mean-value k-point, away from Γ, VASP relaxed 13 defect structures with PBEsol, and then, with r²SCAN+rVV10, the best at each charge that the defect held. A relaxation stops, often at its first step in the second functional, once it is predicted to gain under 4 meV more in the first or 8 meV in the second, and that gain is counted. One that runs out of steps may have up to 50 meV left. The size correction (after Kumagai and Oba) uses a static permittivity of 6.5.", "The remaining notes are on the crystal's structure and ground state.", "The gap in r²SCAN+rVV10 is typically 20 to 30% too narrow, by our tests."], "caution": "Some of these results are doubtful; see the notes after them.", "structure": {"cell": {"a": 7.143, "b": 12.379, "c": 7.138, "beta": 109.4}, "sites": [["Mg", "4a", 0, 0.0774, 0], ["Mg", "4a", 0.0032, 0.2436, 0.5133], ["Mg", "4a", 0.0176, 0.4162, 0.0138], ["Se", "4a", 0.3811, 0.0839, 0.1337], ["Se", "4a", 0.3824, 0.2525, 0.6336], ["S", "4a", 0.3818, 0.4186, 0.1342]], "relaxed_in": "r²SCAN+rVV10", "starting_structure": "a calculated one from the Alexandria database"}, "values": {"host_band_gap_eV": 3.85, "stable_charges": [2, 0], "further_charges_may_be_stable": true, "transition_levels": [{"charges": "+2/0", "above_valence_band_eV": 1.98, "below_conduction_band_eV": 1.87}]}, "ground_state": {"method": "r²SCAN+rVV10", "program": "our DFT code", "energy_above_hull_meV_per_atom": 39, "magnetic_order": "none"}, "notes_on_the_results": {"notes": ["VASP then ran HSE06 on four of the defect's structures and on the perfect cell, with the atoms held. Those are the states that were stable in r²SCAN or might become so, and the hybrid hasn't tested any other charge. The valence-band top is the perfect cell's highest level, moved by r²SCAN's step from its k-point to the true top, and the gap of 3.8 eV is HSE06's by our DFT code.", "As the Fermi level rises through the gap, the defect's charge goes from +2 to 0. (+2/0) lies 1.98 eV above the valence-band top and 1.87 eV below the conduction-band bottom. It takes more than one electron at once, but there the charge +1 lies 0.05 eV higher, so near that a negative U isn't shown. No negative state was found to be stable in the gap (though the crossing (0/−1) lies only 0.08 eV inside the conduction band).", "Counting from the valence-band top, the study from r²SCAN+rVV10's energies, in the same gap, has (+2/+1) at 1.87 eV; (+1/0) at 1.95 eV.", "At a charge of +2, its 4 nearest Mg (at first 2.46 Å away) move about 0.65 Å outwards. At a charge of 0, its 4 nearest Mg (at first 2.46 Å away) move about 0.25 Å inwards.", "HSE06 often makes so wide a gap too narrow, by a few tenths of an eV or, in the widest, by over 2 eV, so levels may lie further from one edge or both than is given, and one just inside the true gap may be missed."]}, "run_times": {"this_property": ["Our DFT code, r²SCAN single point (12 atoms, 36 k-points): 11 s on 4 vCPUs (Intel Xeon Platinum 8488C).", "Our DFT code, r²SCAN single point (12 atoms, 135 k-points): 3 s on one H100 GPU.", "Our DFT code, r²SCAN single point with band energies, 3 runs (12 atoms): from 11 s (36 k-points, bands at 13 k-points) to 34 s (36 k-points, bands at 78 k-points) on 4 vCPUs, summing to 62 s.", "Our DFT code, HSE06 single point with band energies (12 atoms, 3×3×3 k-mesh, bands at 3 k-points): 65 s on 16 vCPUs (AMD EPYC).", "Our DFT code, r²SCAN DFPT Γ-point phonons, permittivity and Born charges with their ground state (12 atoms, 36 k-points, further k-points of its own for the field's response): 52 s on 16 vCPUs (AMD EPYC).", "pydefect, finite-size charge corrections, 17 runs: 2 to 3 s each on 4 vCPUs, summing to 41 s.", "Its runs, timed or not, include those on the perfect crystal, and the semilocal search for the defect's structures."]}}